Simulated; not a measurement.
{"formula": "Zr2Rh12Si7", "space_group": "P-3", "property": "relaxed structure and formation energy", "method": {"name": "r²SCAN", "program": "dft", "known_error": "On alloys and other crystals with few anions or none in our tests, it missed measured formation enthalpies by 0.05 eV per atom and volumes by 1.5% on average. Its competing phases and elements may have used any of our builds. Put on one zero, their energies agreed within 0.13 meV per atom in nine of ten, but about one magnetic run in fifty ended in another state."}, "notes": ["A learned potential took the relaxation's first steps, and DFT finished it. No distortion of lower symmetry was looked for, except any that an order of spins or orbitals brings, so the crystal may be unstable against one.", "The hull is built from a list of measured and predicted phases of these elements, in the same method. Most of those were relaxed by a learned potential and then loosely by DFT, which in a few left the potential's cell as it was.", "In our tests the cohesive energies of 22 transition metals missed by 0.4 eV per atom on average, and a compound carries its elements' errors in proportion.", "A label such as Rh1 counts that element's sites, in the structure's order.", "The formation energy is relative to ω-Zr (lower in r²SCAN than its usual form), fcc Rh and diamond Si.", "Our list of phases has no other structure of this formula, so none was compared."], "caution": "Some of these results are doubtful; see the notes after them.", "structure": {"cell": {"a": 9.595, "c": 3.782}, "sites": [["Zr", "2d", "1/3", "2/3", 0.2482], ["Rh", "6g", 0.0669, 0.4463, 0.7483], ["Rh", "6g", 0.1208, 0.2651, 0.2448], ["Si", "1a", 0, 0, 0], ["Si", "6g", 0.1138, 0.709, 0.7485]], "relaxed_in": "r²SCAN", "before_relaxation": {"source": "a calculated one from the Alexandria database", "space_group": "P-3", "cell": {"a": 9.674, "c": 3.806}, "sites": [["Zr", "2d", "1/3", "2/3", 0.2493], ["Rh", "6g", 0.0677, 0.447, 0.7485], ["Rh", "6g", 0.1209, 0.2646, 0.2462], ["Si", "1a", 0, 0, 0], ["Si", "6g", 0.1139, 0.709, 0.749]]}}, "values": {"formation_energy_eV_per_atom": -0.952, "energy_above_hull_meV_per_atom": 5, "cohesive_energy_eV_per_atom": 6.16, "band_gap_eV": 0.0, "states_at_fermi_level_per_eV_per_atom": 0.19, "unenhanced_sommerfeld_coefficient_mJ_per_K2_per_mol_of_atoms": 0.45, "density_g_per_cm3": 8.89, "volume_Å3_per_atom": 14.36, "magnetic_order": "none", "dimensions_of_bonding": 3, "is_polar": false, "nearest_neighbours_Å": {"Rh–Si": 2.33, "Zr–Si": 3.0}, "neighbours": {"Zr": "6 Si (3 at 3.00 and 3 at 3.01 Å), 12 Rh (6 at 3.03, 3 at 3.34 and 3 at 3.43 Å) and 2 Zr at 3.78 Å", "Rh1": "4 Si at 2.33 to 2.50 Å, 5 Rh at 2.74 to 2.80 Å and 3 Zr (2 at 3.03 and 1 at 3.43 Å)", "Rh2": "4 Si (2 at 2.39, 1 at 2.41 and 1 at 2.43 Å), 7 Rh at 2.74 to 2.93 Å and 1 Zr at 3.34 Å", "Si1": "6 Rh at 2.39 Å", "Si2": "7 Rh at 2.33 to 2.50 Å and 2 Zr at 3.00 and 3.01 Å"}, "shortest_distances_of_other_pairs_Å": {"Si–Si": 3.6}, "lowest_mixture_of_other_formulas": [{"formula": "ZrRh4Si2", "space_group": "Pnma", "share_of_atoms": 0.5, "formation_energy_eV_per_atom": -0.997, "structure_is_by_analogy": true}, {"formula": "ZrRh6Si4", "space_group": "P-6m2", "share_of_atoms": 0.262, "formation_energy_eV_per_atom": -0.972, "structure_is_from": "Alexandria"}, {"formula": "Rh3Si2", "space_group": "P-3m1", "share_of_atoms": 0.238, "formation_energy_eV_per_atom": -0.858, "structure_is_from": "the Materials Project"}], "energy_above_that_mixture_meV_per_atom": 5}, "notes_on_the_results": {"notes": ["The states at the Fermi level are averaged over about 0.1 eV. Its bands overlap so little that this average may be what gives it most of them, so they and the Sommerfeld coefficient are only rough.", "The relaxed crystal is itself among the listed phases, one from Alexandria.", "No lower state came from starting with parallel spins.", "It has no gap, as the valence and conduction bands overlap, by at least 0.08 eV.", "Its bands, in r²SCAN, touch or overlap only slightly, and that functional can close a real gap."]}, "run_times": {"relaxation_and_ground_state": ["The learned potential PET-MAD, first guess at the structure, which DFT may not use (21 atoms): 14 s on 4 vCPUs (AMD EPYC).", "r²SCAN single point (21 atoms, 36 k-points, spin-polarised): 20 s on 4 vCPUs (AMD EPYC).", "r²SCAN single point, 4 runs (21 atoms): from 5 s (144 k-points, light settings) to 34 s (144 k-points, spin-polarised, light settings) on 16 vCPUs, summing to 97 s.", "r²SCAN relaxation (21 atoms, 144 k-points, 4 steps): 19 s on 16 vCPUs (Intel Xeon).", "r²SCAN single point with band energies, 3 runs (21 atoms, 176 k-points): from 7 s (bands at 15 k-points) to 37 s (bands at 128 k-points) on 16 vCPUs, summing to 64 s.", "Together these used 50 vCPU-minutes."]}}